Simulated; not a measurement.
{"formula": "Ta7Nb2Pd", "space_group": "P-1", "property": "relaxed structure and formation energy", "method": {"name": "r²SCAN", "program": "dft", "known_error": "On alloys and other crystals with few anions or none in our tests, it missed measured formation enthalpies by 0.05 eV per atom and volumes by 1.5% on average. Its competing phases and elements may have used any of our builds. Put on one zero, their energies agreed within 0.13 meV per atom in nine of ten, but about one magnetic run in fifty ended in another state."}, "notes": ["A learned potential took the relaxation's first steps, and DFT finished it. No distortion of lower symmetry was looked for, except any that an order of spins or orbitals brings, so the crystal may be unstable against one.", "The values with spin–orbit coupling rest on a further run, with no atom moved. All the others leave it out.", "The hull is built from a list of measured and predicted phases of these elements, in the same method. Most of those were relaxed by a learned potential and then loosely by DFT, which in a few left the potential's cell as it was.", "In our tests the cohesive energies of 22 transition metals missed by 0.4 eV per atom on average, and a compound carries its elements' errors in proportion.", "The states at the Fermi level are averaged over about 0.1 eV.", "A label such as Ta1 counts that element's sites, in the structure's order.", "The formation energy is relative to bcc Ta, bcc Nb and fcc Pd (ferromagnetic in r²SCAN, unlike the real metal; the moments lower that metal by about 10 meV per Pd atom).", "Our list of phases has no other structure of this formula, so none was compared."], "values": {"formation_energy_eV_per_atom": -0.044, "energy_above_hull_meV_per_atom": 50, "cohesive_energy_eV_per_atom": 7.31, "band_gap_eV": 0.0, "states_at_fermi_level_per_eV_per_atom": 0.95, "unenhanced_sommerfeld_coefficient_mJ_per_K2_per_mol_of_atoms": 2.23, "density_g_per_cm3": 14.65, "volume_Å3_per_atom": 17.66, "magnetic_order": "none", "formation_energy_with_spin_orbit_eV_per_atom": -0.044, "band_gap_with_spin_orbit_eV": 0.0, "states_at_fermi_level_with_spin_orbit_per_eV_per_atom": 0.96, "dimensions_of_bonding": 3, "is_polar": false, "nearest_neighbours_Å": {"Ta–Ta": 2.79, "Ta–Nb": 2.81, "Ta–Pd": 2.81}, "neighbours": {"Ta1": "10 Ta (6 at 2.79 to 2.86 and 4 at 3.24 to 3.25 Å) and 4 Pd (2 at 2.85 and 2 at 3.29 Å)", "Ta2": "8 Ta (5 at 2.83 to 2.86 and 3 at 3.27 to 3.29 Å) and 6 Nb (3 at 2.84 to 2.87 and 3 at 3.28 to 3.32 Å)", "Ta3": "10 Ta (6 at 2.79 to 2.90 and 4 at 3.25 to 3.32 Å), 2 Pd at 2.81 and 3.26 Å and 2 Nb at 2.82 and 3.27 Å", "Ta4": "10 Ta at 2.80 to 3.32 Å, 2 Nb at 2.81 and 3.27 Å and 2 Pd at 2.82 and 3.28 Å", "Nb": "10 Ta (5 at 2.81 to 2.87 and 5 at 3.27 to 3.32 Å) and 4 Nb (2 at 2.86, 1 at 2.92 and 1 at 3.37 Å)", "Pd": "12 Ta (6 at 2.81 to 2.85 and 6 at 3.26 to 3.29 Å) and 2 Pd at 2.86 Å"}, "lowest_mixture_of_other_formulas": [{"formula": "Ta8Pd", "space_group": "I4/mmm", "share_of_atoms": 0.45, "formation_energy_eV_per_atom": -0.096, "structure_is_by_analogy": true}, {"formula": "Ta4Nb4Pd", "space_group": "I4/mmm", "share_of_atoms": 0.45, "formation_energy_eV_per_atom": -0.109, "structure_is_by_analogy": true}, {"formula": "Ta", "space_group": "P-42_1m", "share_of_atoms": 0.1, "formation_energy_eV_per_atom": -0.01, "lies_below_the_elements_reference": true, "structure_is_from": "the Materials Project"}], "energy_above_that_mixture_meV_per_atom": 50}, "structure": {"cell": {"a": 2.86, "b": 5.451, "c": 11.619, "alpha": 82.58, "beta": 85.37, "gamma": 80.04}, "sites": [["Ta", "1a", 0, 0, 0], ["Ta", "2i", 0.1054, 0.0995, 0.6004], ["Ta", "2i", 0.2026, 0.1965, 0.1973], ["Ta", "2i", 0.3051, 0.2948, 0.8022], ["Nb", "2i", 0.4036, 0.4007, 0.3951], ["Pd", "1e", 0.5, 0.5, 0]], "relaxed_in": "r²SCAN", "before_relaxation": {"source": "a calculated one from the Alexandria database", "space_group": "P-1", "cell": {"a": 2.867, "b": 5.489, "c": 11.679, "alpha": 82.58, "beta": 85.52, "gamma": 80.24}, "sites": [["Ta", "1a", 0, 0, 0], ["Ta", "2i", 0.1047, 0.0993, 0.5998], ["Ta", "2i", 0.2005, 0.1968, 0.1975], ["Ta", "2i", 0.3044, 0.2942, 0.8016], ["Nb", "2i", 0.4023, 0.4005, 0.3956], ["Pd", "1e", 0.5, 0.5, 0]]}}, "notes_on_the_results": {"notes": ["No lower state came from starting with parallel or opposed spins."]}, "run_times": {"relaxation_and_ground_state": ["The learned potential PET-MAD, first guess at the structure, which DFT may not use (10 atoms): 12 s on 4 vCPUs (AMD EPYC).", "r²SCAN single point (10 atoms, 56 k-points, spin-polarised): 18 s on 4 vCPUs (AMD EPYC).", "r²SCAN single point, 24 runs: from 7 s (10 atoms, 216 k-points, light settings) to 29 s (20 atoms, 108 k-points, spin-polarised, light settings) on 16 vCPUs (AMD EPYC), summing to 6.4 min.", "r²SCAN relaxation, 2 runs (10 atoms): 24 s (256 k-points, 6 steps) and 39 s (546 k-points, 5 steps) on 16 vCPUs (AMD EPYC).", "r²SCAN single point with band energies (10 atoms, 288 k-points, bands at 682 k-points): 29 s on 16 vCPUs (AMD EPYC).", "r²SCAN single point with density of states (10 atoms, 120 k-points, 960-point k-mesh for the density of states): 24 s on 16 vCPUs (AMD EPYC).", "r²SCAN+SOC single point with density of states (10 atoms, 120 k-points, 960-point k-mesh for the density of states): 61 s on 16 vCPUs (AMD EPYC).", "Together these used 2.5 vCPU-hours."]}}